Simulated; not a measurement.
{"formula": "RaMg2Se3", "space_group": "Immm", "property": "refractive index and optical absorption", "method": {"name": "r²SCAN+rVV10 by independent particles, moved to HSE06's gap, without excitons, local fields, phonons or spin–orbit coupling", "program": "dft", "known_error": "In our tests on 54 crystals with direct gaps over 1.2 eV, it missed the refractive index measured below the gap by 3% on average, while Abbe numbers were about a quarter too high, and absorption near the edge was often only half the measured."}, "notes": ["The onsets share the error of HSE06's gap. In our tests on 150 semiconductors to which it gave 1 to 4 eV, HSE06 missed the measured gap by 0.3 eV on average, and was up to about 1 eV too narrow in ionic ones.", "The remaining notes are on the crystal's structure and ground state.", "Nearly all the compounds of Ra from which the hull is built are copies of like elements' compounds, so a missing competing phase is likelier than usual.", "The gap in r²SCAN+rVV10 is typically 20 to 30% too narrow, by our tests."], "caution": "Some of these results are doubtful; see the notes after them.", "structure": {"cell": {"a": 4.321, "b": 5.497, "c": 13.601}, "sites": [["Ra", "2a", 0, 0, 0], ["Mg", "4i", 0, 0, 0.31], ["Se", "2c", 0.5, 0.5, 0], ["Se", "4j", 0.5, 0, 0.2012]], "relaxed_in": "r²SCAN+rVV10", "starting_structure": "a guess, made by putting other elements into another crystal's structure, with its cell estimated from like compounds, by learned potentials and a fit to DFT's volumes"}, "values": {"refractive_index_at_long_wavelengths": 2.3, "electronic_permittivity": 5.31, "refractive_index_at_589_nm": 2.42, "refractive_index_at_589_nm_by_polarisation": {"along a": 2.39, "along b": 2.46, "along c": 2.42}, "birefringence_at_long_wavelengths": 0.057, "birefringence_at_589_nm": 0.077, "abbe_number": 14, "onset_of_direct_absorption_at_1_per_μm_eV": 3.13, "onset_above_band_gap_eV": 0.48, "onset_of_direct_absorption_at_10_per_μm_eV": 3.76, "direct_absorption_at_589_nm_per_μm": 0, "efficiency_of_an_ideal_solar_cell_0.5_μm_thick_by_direct_absorption_percent": 3.4}, "ground_state": {"method": "r²SCAN+rVV10", "program": "dft", "energy_above_hull_meV_per_atom": 18, "magnetic_order": "none"}, "notes_on_the_results": {"notes": ["Every transition is moved up by 0.27 eV, which makes the least direct gap 2.92 eV, as in HSE06. The band gap in HSE06 is 2.65 eV, and without phonons nothing is absorbed between the two.", "The transition across r²SCAN+rVV10's least direct gap, at Γ, is allowed: its Kane energy 2|p|²/m is 2.58 eV, as a mean over polarisations (0.00 along a, 7.7 along b and 0.00 along c).", "Some polarisation reaches 1 per μm at 2.96 eV, and at 3.34 eV all of them do, a spread of 0.38 eV. By axis, it is first reached at 3.13 eV along a, 2.96 eV along b and 3.34 eV along c.", "Up to 10 eV, the mean ε₂, smoothed by 0.1 eV, has a peak of 10 at 6.2 eV.", "Sunlight (AM1.5G) offers 4.5 mA/cm² above the band gap of 2.65 eV, of which a film 500 nm thick on a mirror, with no reflection at its front, absorbs 1.6 by direct transitions. With only the radiative loss of a perfect absorber with that gap, a film's efficiency would be 3.4%.", "Spin–orbit coupling, which is left out, narrows the least direct gap by 0.07 eV, and may move the onsets by as much."]}, "run_times": {"this_property": ["HSE06 single point with band energies (6 atoms, 72 k-points, bands at 3 k-points): 24 s on 16 vCPUs (Intel Xeon).", "r²SCAN+rVV10 single point with independent-particle optics, 2 runs (6 atoms, 120 k-points): 37 s (1 k-point for the optics, 19 empty bands) and 5.7 min (35 empty bands, k·p interpolation between the k-points) on 4 vCPUs (Intel Xeon).", "Together these used 32 vCPU-minutes."]}}